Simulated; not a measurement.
{"formula": "La4PdGa12", "space_group": "Im-3m", "property": "electric field gradients and quadrupole couplings", "method": {"name": "r²SCAN", "program": "dft", "known_error": "In our tests on 74 crystals, 83 quadrupole couplings of various elements lay typically 10% from the measured ones, and within 25% four times in five, though small ones can be far off."}, "notes": ["The gradients are for atoms at rest. Vzz is the tensor's principal value of largest size. A coupling is the size of eQVzz/h, for the isotope's tabulated quadrupole moment Q (Stone, IAEA, INDC(NDS)-0833, 2021). A site's number counts its element's sites in the structure's order."], "caution": "Some of these results are doubtful; see the notes after them.", "values": {"sites": {"La": {"Vzz_1e21_V_per_m2": 6.43, "asymmetry": 0.0, "isotope": "139La", "quadrupole_coupling_size_MHz": 32.0, "highest_NQR_line_MHz": 6.86}, "Pd": {"Vzz_1e21_V_per_m2": 0.0}, "Ga1": {"Vzz_1e21_V_per_m2": 5.93, "asymmetry": 0.0, "Vzz_axis": "along ⟨100⟩", "isotope": "69Ga", "quadrupole_coupling_size_MHz": 24.5, "highest_NQR_line_MHz": 12.3}, "Ga2": {"Vzz_1e21_V_per_m2": 0.89, "asymmetry": 0.0, "Vzz_axis": "along ⟨100⟩ (towards a neighbouring Pd)", "isotope": "69Ga", "quadrupole_coupling_size_MHz": 3.67, "highest_NQR_line_MHz": 1.84}}}, "structure": {"cell": {"a": 8.9}, "sites": [["La", "8c", 0.25, 0.25, 0.25], ["Pd", "2a", 0, 0, 0], ["Ga", "12d", 0.25, 0, 0.5], ["Ga", "12e", 0.3002, 0, 0]], "relaxed_in": "r²SCAN", "starting_structure": "a calculated one from the Alexandria database"}, "ground_state": {"method": "r²SCAN", "program": "dft", "energy_above_hull_meV_per_atom": 94, "magnetic_order": "none"}, "notes_on_the_results": {"notes": ["By Löwdin's projections, Ga1's p orbital along the axis of Vzz holds 0.57 electrons, and the two across it 0.70 each on average; Ga2's p orbital along the axis of Vzz holds 0.67 electrons, and the two across it 0.66 each on average. These counts move charge from anions to cations, so they compare only between sites with like neighbours, and to about 0.03 electron. In our tests an imbalance of under 0.2 electron followed the gradient poorly.", "At La, a coarser mesh of k-points may change the gradient by up to a quarter, or by 0.04 × 10²¹ V/m² where it is small."]}, "run_times": {"this_property": ["r²SCAN single point with electric field gradients, 2 runs (17 atoms): 15 s (7×7×7 k-mesh) and 23 s (500 k-points) on 4 vCPUs (AMD EPYC).", "r²SCAN single point (17 atoms, 7×7×7 k-mesh): 59 s on 4 vCPUs (Intel Xeon).", "Together these used 6.5 vCPU-minutes."]}}